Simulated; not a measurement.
{"property": "XPS core-level shifts at a defect", "host": "rutile GeO₂", "formula": "GeO2", "space_group": "P4_2/mnm", "defect": "Al on a site of Ge next to Sb on a site of Ge", "symbol": "Al_Ge–Sb_Ge(0)", "charge": 0, "series": ["Core-level shifts of Al in rutile GeO₂", "Core-level shifts of Sb in rutile GeO₂", "Core-level shifts of the host's atoms around a guest on a site of Ge next to Sb on a site of Ge in rutile GeO₂"], "method": "Every value is calculated by DFT, and not measured, in the plane-wave PAW program VASP 6.6.1. The cell has 144 sites, on a lattice from r²SCAN in our DFT code, with one mean-value k-point, a cutoff of 410 eV, a finer grid for the density than usual and the PAW files Al_GW, Ge_d_GW, O and Sb_d_GW. The start is the lowest state of this charge in an earlier search of many sites, shapes and spins, in r²SCAN and HSE06. Its relaxation is in the meta-GGA r²SCAN, as a closed shell. That state's bonds, charges and core levels are used to choose at most three atoms, within 5.5 Å of the defect. On that structure, r²SCAN, the screened hybrid HSE06 and the GGA PBEsol give each one's binding energy as the difference of two total energies (ΔSCF), without and with a whole core hole. Its electron leaves the cell, the valence electrons relax, and the atoms and the other core electrons are held. The hole has no spin, and there is no spin–orbit coupling. Such an energy holds a constant of the PAW file, so only its shift is given, from a reference in the same supercell. Our own code aligns each cell with the perfect one by its far atoms' core levels, and takes out the potential of a charged defect's images, as Kumagai and Oba's point charges (Phys. Rev. B 89, 195205) in the crystal's calculated static permittivity. Bader charges are from critic2, with the smooth valence density summed in the whole density's basins, so they can differ from all-electron ones. The warm-ups start from neutral atoms' density, which in a charged cell draws a harmless warning from VASP's mixer (BRMIX).", "definitions": "A positive shift is to a higher binding energy. It's that between two peaks of one sample, with one Fermi level, in the limit of few defects. A defect that moves the Fermi level also moves all the peaks together, which isn't counted. A charged defect's own potential is counted, with no screening by free carriers or by a nearby defect of the other sign. The initial-state part is from the Kohn–Sham core level in the ground state, and the screening part is the rest, which is negative where the electrons screen the hole better than at the reference. The final state is the one that an SCF with a closed shell reached, and there are no satellites, widths or intensities. Few atoms lie beside a dilute defect, so a shift doesn't show that its peak could be seen. A small v is a vacancy.", "lab_check": "This method missed its lab check, whose mark was a mean miss of 25%. On 36 shifts of a host's atom with one or two known bonds changed, r²SCAN's mean miss was 0.63 eV, or 56% of the measured shifts' mean size (59% in HSE06 and 52% in PBEsol). Of the 34 that were measured at 0.3 eV or more, it gave 33 the right sign and 1 almost no shift, but it gave the smaller shift of Si–H in silicon the wrong sign. All are lines of O, C, Si, Ge or As, so no metal's line was checked, and none was measured at a lone defect in a bulk crystal. They are of the same bond at a surface, at an interface or in a film, where its strain, screening and charge differ. Our shift was too large in 13 of the 14 where our defect was charged (mostly O–H), and too small in 15 of the 22 where it was neutral. On 6 shifts between two forms of a guest, mostly in heavily doped or implanted samples, r²SCAN's mean miss was 2.55 eV (89%), with every sign right. Most of that miss is from two shifts in SiO₂ between forms of opposite charge, which it made about 2.5 times too large.", "known_error": "In our tests in r²SCAN, a cell about twice as large moved 35 shifts at 16 charged defects by a mean 0.02 eV (1.5% of their mean size) and at most 0.08, and 12 shifts at 6 neutral ones by a mean 0.04 eV (6%) and at most 0.15, at a deep defect in silicon. A cutoff of 600 eV with harder PAW files for the light elements moved 20 shifts by a mean 0.01 eV (0.7%). Like atoms' core levels in the perfect cells differ by up to 0.04 eV, and mostly by under 0.01, so a shift of under 0.1 eV means little. Searching 61 defects again, with three times the random moves, found a lower state at 7 of their 183 stable charges (4%).", "notes": ["In our tests on a few gas molecules, the frozen core of this PAW file for Al put two Al 2p shifts a mean 0.15 eV (12%) off all-electron ΔSCF's in PySCF."], "lines": [{"line": "Al 2p", "atom": "Al1", "which": "the defect's own Al", "neighbours_in_r²SCAN": "6 O at 1.85 to 1.92 Å", "Bader_charge_in_r²SCAN_e": 2.54, "against": "the line of Al_Ge(-1) in the same crystal", "shift_eV": {"r²SCAN": 0.39, "HSE06": 0.4, "PBEsol": 0.38}, "agreement_between_methods": "The three methods agree on the sign. They span 0.02 eV, or 5% of their mean size.", "parts_in_r²SCAN_eV": {"initial_state": 0.39, "screening": 0.0}, "alignment_and_images_included_in_r²SCAN_eV": 0.37, "reference_sites_in_r²SCAN": [{"neighbours": "6 O at 1.88 to 1.92 Å", "Bader_charge_e": 2.54}]}, {"line": "Sb 3d", "atom": "Sb2", "which": "the defect's own Sb", "neighbours_in_r²SCAN": "6 O at 1.93 to 1.97 Å", "Bader_charge_in_r²SCAN_e": 3.13, "against": "the line of Sb_Ge(+1) in the same crystal", "shift_eV": {"r²SCAN": -0.44, "HSE06": -0.44, "PBEsol": -0.41}, "agreement_between_methods": "The three methods agree on the sign. They span 0.03 eV, or 7% of their mean size.", "parts_in_r²SCAN_eV": {"initial_state": -0.46, "screening": 0.02}, "alignment_and_images_included_in_r²SCAN_eV": -0.27, "reference_sites_in_r²SCAN": [{"neighbours": "6 O at 1.95 to 1.96 Å", "Bader_charge_e": 3.13}]}, {"line": "O 1s", "atom": "O6", "which": "the O whose bonds the defect changes most, or one of several such, which is on or near a site of its own, 1.9 Å from the nearest part of the defect", "neighbours_in_r²SCAN": "1 Ge at 1.89 Å, 1 Al at 1.90 Å and 1 Sb at 1.93 Å", "Bader_charge_in_r²SCAN_e": -1.36, "against": "the line of O in the perfect crystal", "shift_eV": {"r²SCAN": 0.0, "HSE06": -0.01, "PBEsol": -0.01}, "agreement_between_methods": "The three methods agree that it's within 0.1 eV of zero. They span 0.01 eV.", "parts_in_r²SCAN_eV": {"initial_state": -0.13, "screening": 0.13}, "alignment_and_images_included_in_r²SCAN_eV": 0.1, "reference_sites_in_r²SCAN": [{"neighbours": "3 Ge at 1.88 to 1.91 Å", "Bader_charge_e": -1.29}]}], "structure_in_r²SCAN": {"shape": "One Al lies on a 6-fold site of Ge, with 6 O at 1.85 to 1.92 Å. One Sb lies on a 6-fold site of Ge, with 6 O at 1.93 to 1.97 Å. Those two atoms are 2.91 Å apart.", "largest_force_eV_per_Å": 0.02, "triplet_above_the_closed_shell_at_this_structure_and_k_point_eV": 3.29, "nearest_and_most_shifted_atoms": {"columns": "atom, x, y and z (Å from the defect's middle), Bader charge (e), and initial-state shift (eV; Al 2p, Ge 2p, O 1s and Sb 3d) from its own site in the perfect crystal, or for one of the defect's own atoms from its reference", "rows": ["Al1 0.000 0.000 -1.454 +2.54 +0.39", "Sb2 0.000 0.000 1.454 +3.13 -0.46", "O3 0.862 -0.861 -2.841 -1.39 -0.66", "O4 -0.861 0.862 -2.841 -1.39 -0.66", "O5 -0.882 0.882 -0.024 -1.36 -0.13", "O6 0.882 -0.882 -0.024 -1.36 -0.13", "O7 -1.359 -1.360 -1.385 -1.36 -0.54", "O8 1.360 1.360 -1.385 -1.36 -0.53", "O9 1.388 1.388 1.485 -1.30 +0.43", "O10 -1.388 -1.388 1.485 -1.30 +0.43", "O11 -0.875 0.875 2.985 -1.29 +0.41", "O12 0.875 -0.875 2.985 -1.29 +0.41", "Ge13 0.000 0.000 -4.240 +2.59 -0.24", "Ge14 0.000 0.000 4.417 +2.59 +0.18", "O15 -1.342 3.050 1.491 -1.30 +0.07", "O16 3.050 -1.342 1.491 -1.30 +0.07"]}, "references": {"Al_Ge(-1)": "One Al lies on a 6-fold site of Ge, with 6 O at 1.88 to 1.92 Å.", "Sb_Ge(+1)": "One Sb lies on a 6-fold site of Ge, with 6 O at 1.95 to 1.96 Å."}, "primitive_cell_Å": ["0.0000 0.0000 2.8701", "4.4116 0.0000 0.0000", "0.0000 4.4116 0.0000"], "supercell_matrix": [[3, 0, 2], [-3, 2, 0], [-3, 0, 2]], "nearest_image_Å": 12.3}, "run_times": ["r²SCAN relaxation in VASP, with core levels and a triplet's single point, 3 runs (144 atoms): 725 to 989 s each on 16 vCPUs (Intel Xeon).", "r²SCAN relaxation of the perfect cell in VASP, with core levels (144 atoms): 446 s on 16 vCPUs (AMD EPYC).", "r²SCAN single point in VASP, and its Bader charges in critic2, 4 runs (144 atoms): 378 to 619 s each on 16 vCPUs (AMD EPYC).", "r²SCAN single points without a core hole and with each, in VASP, from a semilocal warm-up, 4 runs (144 atoms): 425 to 1,322 s each on 16 vCPUs (AMD EPYC, Intel Xeon).", "HSE06 single point without a core hole, in VASP, from a semilocal warm-up, 4 runs (144 atoms): 1,291 to 1,989 s each on 16 vCPUs (AMD EPYC, Intel Xeon).", "HSE06 single point with a core hole, in VASP, from a semilocal warm-up, 6 runs (144 atoms): 1,041 to 1,967 s each on 16 vCPUs (AMD EPYC, Intel Xeon).", "PBEsol single points without a core hole and with each, in VASP, from a semilocal warm-up, 4 runs (144 atoms): 307 to 651 s each on 16 vCPUs (AMD EPYC).", "PBEsol single point without a core hole, in VASP, from a semilocal warm-up (144 atoms): 263 s on 16 vCPUs (AMD EPYC)."]}